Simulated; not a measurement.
{"series": "Gases in hydrogenated amorphous carbon (a-C:H) with 36% H", "what_changes": "the gas", "about": "These values are gathered from the members' own records, and the series may have further members that aren't given here. A pair of members is compared in the methods that have both. The methods disagree on it if two put it in opposite orders, each by more than any stated margin, and it's otherwise too close to tell if one is within that margin. Signs are counted likewise. A percentage is null where the mean size is within the margin. Agreement between methods doesn't show that they're right.", "quantities": [{"quantity": "the energy of solution at the lowest site, above the free gas, in eV", "methods_and_checks": ["Plane-wave PAW DFT in VASP 6.6.1, at Γ, as medians over up to five periodic amorphous cells of about 100 to 150 atoms, each with one whole, neutral molecule or atom of the gas. The cells were quenched by a learned potential, or built by bond switching with an assumed chemistry, and then relaxed by DFT. A learned potential proposed the sites and paths, with N₂ standing in for O₂ and NO, and r²SCAN+rVV10 converged those that decide. The other methods are single points at its structures, and r²SCAN alone lacks long-range dispersion. There is no zero-point or thermal term. Only the whole gas is followed. One that reacts with a film may be held more tightly, or pass through in another form, which these values leave out. r²SCAN+rVV10's medians, with zero-point energy, were compared with measurements by marks that were set beforehand. For He, Ne, H₂, O₂, Ar and N₂ in plain, melt-quenched amorphous SiO₂ they're 0.07 eV from silica glass's heats of solution on average, and five bind too strongly. That passes the mark of 0.1 eV, but is 64% of their mean size, so it shows little more than that they're small. SiO₂ of ordinary density that was built by bond switching does the same. No other member was checked."], "members": [{"member": "He", "note": "In 5 of 5 cells, r²SCAN+rVV10 gives -0.02, -0.04, -0.04, 0.00 and -0.05.", "r²SCAN+rVV10": -0.04, "rev-vdW-DF2": -0.06, "PBE0-D3(BJ)": -0.04, "r²SCAN": 0.0}, {"member": "Ne", "note": "In 5 of 5 cells, r²SCAN+rVV10 gives -0.14, -0.16, -0.14, -0.08 and -0.16.", "r²SCAN+rVV10": -0.14, "rev-vdW-DF2": -0.12, "PBE0-D3(BJ)": -0.09, "r²SCAN": -0.05}, {"member": "Ar", "note": "In 5 of 5 cells, r²SCAN+rVV10 gives -0.05, -0.28, -0.28, 0.24 and -0.33.", "r²SCAN+rVV10": -0.28, "rev-vdW-DF2": -0.24, "PBE0-D3(BJ)": -0.21, "r²SCAN": -0.04}, {"member": "Kr", "note": "In 5 of 5 cells, r²SCAN+rVV10 gives 0.11, -0.30, -0.34, 0.54 and -0.40.", "r²SCAN+rVV10": -0.3, "rev-vdW-DF2": -0.26, "PBE0-D3(BJ)": -0.25, "r²SCAN": 0.02}, {"member": "Xe", "r²SCAN+rVV10": -0.22, "rev-vdW-DF2": -0.17, "PBE0-D3(BJ)": -0.25, "r²SCAN": 0.21}, {"member": "H₂", "note": "In 5 of 5 cells, r²SCAN+rVV10 gives -0.12, -0.16, -0.13, -0.05 and -0.16.", "r²SCAN+rVV10": -0.13, "rev-vdW-DF2": -0.16, "PBE0-D3(BJ)": -0.14, "r²SCAN": -0.03}, {"member": "HF", "note": "In 5 of 5 cells, r²SCAN+rVV10 gives -0.60, -0.60, -0.46, -0.49 and -0.62.", "r²SCAN+rVV10": -0.6, "rev-vdW-DF2": -0.5, "PBE0-D3(BJ)": -0.47, "r²SCAN": -0.43}, {"member": "H₂O", "note": "In 5 of 5 cells, r²SCAN+rVV10 gives -0.58, -0.59, -0.45, -0.46 and -0.55. Doubts: the gas sometimes reacted with the film in the learned potential.", "r²SCAN+rVV10": -0.55, "rev-vdW-DF2": -0.46, "PBE0-D3(BJ)": -0.47, "r²SCAN": -0.34}, {"member": "NH₃", "note": "In 5 of 5 cells, r²SCAN+rVV10 gives -0.39, -0.52, -0.48, -0.11 and -0.58. Doubts: the gas sometimes reacted with the film in the learned potential.", "r²SCAN+rVV10": -0.48, "rev-vdW-DF2": -0.44, "PBE0-D3(BJ)": -0.41, "r²SCAN": -0.22}, {"member": "CH₄", "note": "In 5 of 5 cells, r²SCAN+rVV10 gives -0.01, -0.31, -0.39, 0.37 and -0.45.", "r²SCAN+rVV10": -0.31, "rev-vdW-DF2": -0.27, "PBE0-D3(BJ)": -0.29, "r²SCAN": 0.0}, {"member": "CO", "note": "In 5 of 5 cells, r²SCAN+rVV10 gives -0.22, -0.39, -0.33, 0.13 and -0.39. Doubts: the gas sometimes reacted with the film in the learned potential.", "r²SCAN+rVV10": -0.33, "rev-vdW-DF2": -0.31, "PBE0-D3(BJ)": -0.31, "r²SCAN": -0.06}, {"member": "N₂", "note": "In 5 of 5 cells, r²SCAN+rVV10 gives -0.13, -0.33, -0.30, 0.23 and -0.35. Doubts: the gas sometimes reacted with the film in the learned potential.", "r²SCAN+rVV10": -0.3, "rev-vdW-DF2": -0.29, "PBE0-D3(BJ)": -0.26, "r²SCAN": -0.04}, {"member": "NO", "note": "In 5 of 5 cells, r²SCAN+rVV10 gives -0.34, -0.47, -0.38, -0.13 and -0.42.", "r²SCAN+rVV10": -0.38, "rev-vdW-DF2": -0.37, "PBE0-D3(BJ)": -0.26, "r²SCAN": -0.13}, {"member": "O₂", "note": "In 5 of 5 cells, r²SCAN+rVV10 gives -0.28, -0.38, -0.32, -0.06 and -0.36. Doubts: another electronic state may be lower.", "r²SCAN+rVV10": -0.32, "rev-vdW-DF2": -0.33, "PBE0-D3(BJ)": -0.18, "r²SCAN": -0.09}, {"member": "HCl", "note": "In 5 of 5 cells, r²SCAN+rVV10 gives -0.33, -0.63, -0.49, 0.15 and -0.62. Doubts: the gas sometimes reacted with the film in DFT.", "r²SCAN+rVV10": -0.49, "rev-vdW-DF2": -0.46, "PBE0-D3(BJ)": -0.44, "r²SCAN": -0.19}, {"member": "CO₂", "note": "In 5 of 5 cells, r²SCAN+rVV10 gives -0.30, -0.51, -0.45, 0.08 and -0.52. Doubts: the gas sometimes reacted with the film in the learned potential.", "r²SCAN+rVV10": -0.45, "rev-vdW-DF2": -0.37, "PBE0-D3(BJ)": -0.37, "r²SCAN": -0.1}, {"member": "Cl₂", "note": "In 5 of 5 cells, r²SCAN+rVV10 gives 1.57, 1.59, 1.48, 0.64 and 4.22. Doubts: the gas sometimes reacted with the film in DFT, and often in the learned potential.", "r²SCAN+rVV10": 1.57, "rev-vdW-DF2": 1.62, "PBE0-D3(BJ)": 1.69, "r²SCAN": 2.14}], "agreement": {"margin": 0.05, "all methods but r²SCAN": {"on_each_member's_sign": {"agree": 16, "disagree": 0, "too_close_to_tell": 1}, "on_each_pair's_order": {"agree": 95, "disagree": 3, "too_close_to_tell": 38}}, "all methods": {"on_each_member's_sign": {"agree": 9, "disagree": 1, "too_close_to_tell": 7}, "on_each_pair's_order": {"agree": 76, "disagree": 7, "too_close_to_tell": 53}}, "rev-vdW-DF2 against r²SCAN+rVV10": {"on_each_member's_sign": {"agree": 16, "disagree": 0, "too_close_to_tell": 1}, "on_each_pair's_order": {"agree": 107, "disagree": 0, "too_close_to_tell": 29}, "mean_difference": 0.0329, "mean_absolute_difference_as_percent_of_the_mean_size": 9.9, "mean_absolute_difference_in_changes_between_members_as_percent_of_their_mean_size": 10.8}, "PBE0-D3(BJ) against r²SCAN+rVV10": {"on_each_member's_sign": {"agree": 16, "disagree": 0, "too_close_to_tell": 1}, "on_each_pair's_order": {"agree": 101, "disagree": 1, "too_close_to_tell": 34}, "mean_difference": 0.0588, "mean_absolute_difference_as_percent_of_the_mean_size": 15.7, "mean_absolute_difference_in_changes_between_members_as_percent_of_their_mean_size": 15.3}, "r²SCAN against r²SCAN+rVV10": {"on_each_member's_sign": {"agree": 9, "disagree": 1, "too_close_to_tell": 7}, "on_each_pair's_order": {"agree": 90, "disagree": 4, "too_close_to_tell": 42}, "mean_difference": 0.259, "mean_absolute_difference_as_percent_of_the_mean_size": 63.9, "mean_absolute_difference_in_changes_between_members_as_percent_of_their_mean_size": 36.6}}}, {"quantity": "the barrier to permeation, which is the highest energy on the lowest endless path minus the free gas's, in eV", "methods_and_checks": ["Plane-wave PAW DFT in VASP 6.6.1, at Γ, as medians over up to five periodic amorphous cells of about 100 to 150 atoms, each with one whole, neutral molecule or atom of the gas. The cells were quenched by a learned potential, or built by bond switching with an assumed chemistry, and then relaxed by DFT. A learned potential proposed the sites and paths, with N₂ standing in for O₂ and NO, and r²SCAN+rVV10 converged those that decide. The other methods are single points at its structures, and r²SCAN alone lacks long-range dispersion. There is no zero-point or thermal term. Only the whole gas is followed. One that reacts with a film may be held more tightly, or pass through in another form, which these values leave out. r²SCAN+rVV10's medians, with zero-point energy, were compared with measurements by marks that were set beforehand. Plain, melt-quenched amorphous SiO₂ passes, against silica glass. For He, Ne, H₂, O₂, Ar and N₂ the barriers to diffusion are off by 0.11 eV (14%) on average, and the permeabilities, at 200 to 1,000 °C, by a factor of 5. With Kr too, the permeabilities' activation energies are off by 0.16 eV (19%). Ar's barriers are too high, and O₂'s and N₂'s too low. SiO₂ of ordinary density that was built by bond switching is too open: its permeabilities are about 30 times too high, and their activation energies just miss their mark of 25%. A looser set of four barriers to diffusion, whose real films may differ from these cells, is off by 44%, and misses its mark of 35%. He's in amorphous ZrSiO₄ is within 1%, and water's is too low by under 10% in SiO₂ and by about a quarter in porous SiCOH, but H₂'s in hydrogenated carbon is six times too high. Against membranes that probably have pores or defects, with no mark, the activation energies of He and H₂ in SiC:H are six to eight times too high, and in the most methylated SiCOH, He's is about 20% too high and CO₂'s a third of the measured one. So a deposited film may pass a gas far more easily than these cells do. No other member was checked."], "members": [{"member": "He", "note": "In 5 of 5 cells, r²SCAN+rVV10 gives 0.46, 0.24, 0.53, 0.50 and 0.47.", "r²SCAN+rVV10": 0.47, "rev-vdW-DF2": 0.51, "PBE0-D3(BJ)": 0.42}, {"member": "Ne", "note": "In 5 of 5 cells, r²SCAN+rVV10 gives 0.78, 0.40, 0.95, 0.77 and 0.68.", "rev-vdW-DF2": 0.91, "PBE0-D3(BJ)": 0.87, "r²SCAN": 0.89}, {"member": "Ar", "note": "In 5 of 5 cells, r²SCAN+rVV10 gives 2.32, 1.59, 3.02, 2.07 and 1.72.", "r²SCAN+rVV10": 2.07, "rev-vdW-DF2": 2.11, "PBE0-D3(BJ)": 2.07, "r²SCAN": 2.33}, {"member": "Kr", "note": "In 5 of 5 cells, r²SCAN+rVV10 gives 3.17, 2.22, 4.25, 2.85 and 2.37.", "r²SCAN+rVV10": 2.85, "rev-vdW-DF2": 2.93, "PBE0-D3(BJ)": 2.69, "r²SCAN": 3.16}, {"member": "Xe", "note": "In 5 of 5 cells, r²SCAN+rVV10 gives 4.52, 3.36, 9.14, 4.22 and 3.67. Doubts: the gas is partly an ion.", "r²SCAN+rVV10": 4.22, "rev-vdW-DF2": 4.16, "PBE0-D3(BJ)": 4.03, "r²SCAN": 4.68}, {"member": "H₂", "note": "In 5 of 5 cells, r²SCAN+rVV10 gives 0.61, 0.34, 0.77, 0.72 and 0.62.", "r²SCAN+rVV10": 0.62, "rev-vdW-DF2": 0.67, "PBE0-D3(BJ)": 0.53, "r²SCAN": 0.72}, {"member": "HF", "note": "In 5 of 5 cells, r²SCAN+rVV10 gives 0.63, 0.17, 0.80, 0.65 and 0.52.", "rev-vdW-DF2": 0.75, "PBE0-D3(BJ)": 0.75}, {"member": "H₂O", "note": "Doubts: the gas sometimes reacted with the film in the learned potential.", "rev-vdW-DF2": 1.06, "PBE0-D3(BJ)": 0.99, "r²SCAN": 1.18}, {"member": "NH₃", "note": "Doubts: the gas sometimes reacted with the film in the learned potential.", "r²SCAN+rVV10": 1.53, "rev-vdW-DF2": 1.63, "PBE0-D3(BJ)": 1.51, "r²SCAN": 1.81}, {"member": "CH₄", "note": "In 5 of 5 cells, r²SCAN+rVV10 gives 2.87, 1.84, 3.68, 2.41 and 2.11. Doubts: a lower path may have been missed.", "r²SCAN+rVV10": 2.41, "rev-vdW-DF2": 2.46, "PBE0-D3(BJ)": 2.33, "r²SCAN": 2.74}, {"member": "CO", "note": "Doubts: the gas sometimes reacted with the film in the learned potential; a lower path may have been missed.", "r²SCAN+rVV10": 1.65, "rev-vdW-DF2": 1.71, "PBE0-D3(BJ)": 1.64, "r²SCAN": 1.94}, {"member": "N₂", "note": "In 5 of 5 cells, r²SCAN+rVV10 gives 1.99, 1.20, 2.26, 1.83 and 1.38. Doubts: the gas sometimes reacted with the film in the learned potential.", "r²SCAN+rVV10": 1.83, "rev-vdW-DF2": 1.87, "PBE0-D3(BJ)": 1.85, "r²SCAN": 2.13}, {"member": "NO", "note": "Doubts: a lower path may have been missed; a cell's value is only a lower bound; in DFT the gas reacts on its path.", "PBE0-D3(BJ)": 1.38, "r²SCAN": 1.5}, {"member": "O₂", "note": "Doubts: a lower path may have been missed; another electronic state may be lower.", "PBE0-D3(BJ)": 1.54, "r²SCAN": 1.55}, {"member": "HCl", "note": "In 5 of 5 cells, r²SCAN+rVV10 gives 2.46, 1.67, 3.49, 2.20 and 1.84. Doubts: the gas sometimes reacted with the film in DFT; a lower path may have been missed.", "r²SCAN+rVV10": 2.2, "rev-vdW-DF2": 2.22, "PBE0-D3(BJ)": 2.15, "r²SCAN": 2.52}, {"member": "CO₂", "note": "In 5 of 5 cells, r²SCAN+rVV10 gives 1.83, 0.85, 2.12, 1.97 and 1.10. Doubts: the gas sometimes reacted with the film in the learned potential.", "r²SCAN+rVV10": 1.83, "rev-vdW-DF2": 1.96, "PBE0-D3(BJ)": 1.9, "r²SCAN": 2.25}]}, {"quantity": "the barrier to diffusion, which is the highest energy on the lowest endless path minus the lowest site's, in eV", "methods_and_checks": ["Plane-wave PAW DFT in VASP 6.6.1, at Γ, as medians over up to five periodic amorphous cells of about 100 to 150 atoms, each with one whole, neutral molecule or atom of the gas. The cells were quenched by a learned potential, or built by bond switching with an assumed chemistry, and then relaxed by DFT. A learned potential proposed the sites and paths, with N₂ standing in for O₂ and NO, and r²SCAN+rVV10 converged those that decide. The other methods are single points at its structures, and r²SCAN alone lacks long-range dispersion. There is no zero-point or thermal term. Only the whole gas is followed. One that reacts with a film may be held more tightly, or pass through in another form, which these values leave out. r²SCAN+rVV10's medians, with zero-point energy, were compared with measurements by marks that were set beforehand. Plain, melt-quenched amorphous SiO₂ passes, against silica glass. For He, Ne, H₂, O₂, Ar and N₂ the barriers to diffusion are off by 0.11 eV (14%) on average, and the permeabilities, at 200 to 1,000 °C, by a factor of 5. With Kr too, the permeabilities' activation energies are off by 0.16 eV (19%). Ar's barriers are too high, and O₂'s and N₂'s too low. SiO₂ of ordinary density that was built by bond switching is too open: its permeabilities are about 30 times too high, and their activation energies just miss their mark of 25%. A looser set of four barriers to diffusion, whose real films may differ from these cells, is off by 44%, and misses its mark of 35%. He's in amorphous ZrSiO₄ is within 1%, and water's is too low by under 10% in SiO₂ and by about a quarter in porous SiCOH, but H₂'s in hydrogenated carbon is six times too high. Against membranes that probably have pores or defects, with no mark, the activation energies of He and H₂ in SiC:H are six to eight times too high, and in the most methylated SiCOH, He's is about 20% too high and CO₂'s a third of the measured one. So a deposited film may pass a gas far more easily than these cells do. No other member was checked."], "members": [{"member": "He", "note": "In 5 of 5 cells, r²SCAN+rVV10 gives 0.48, 0.28, 0.56, 0.50 and 0.52.", "r²SCAN+rVV10": 0.5, "rev-vdW-DF2": 0.55, "PBE0-D3(BJ)": 0.45, "r²SCAN": 0.5}, {"member": "Ne", "rev-vdW-DF2": 0.94, "PBE0-D3(BJ)": 0.84}, {"member": "Ar", "note": "In 5 of 5 cells, r²SCAN+rVV10 gives 2.36, 1.87, 3.30, 1.82 and 2.05.", "r²SCAN+rVV10": 2.05, "rev-vdW-DF2": 2.1, "PBE0-D3(BJ)": 1.97, "r²SCAN": 2.06}, {"member": "Kr", "note": "In 5 of 5 cells, r²SCAN+rVV10 gives 3.06, 2.52, 4.59, 2.31 and 2.77.", "r²SCAN+rVV10": 2.77, "rev-vdW-DF2": 2.79, "PBE0-D3(BJ)": 2.69, "r²SCAN": 2.79}, {"member": "Xe", "note": "In 5 of 5 cells, r²SCAN+rVV10 gives 4.01, 3.58, 9.50, 3.05 and 4.13. Doubts: the gas is partly an ion.", "r²SCAN+rVV10": 4.01, "rev-vdW-DF2": 3.81, "PBE0-D3(BJ)": 3.95, "r²SCAN": 4.02}, {"member": "H₂", "note": "In 5 of 5 cells, r²SCAN+rVV10 gives 0.72, 0.50, 0.90, 0.77 and 0.78.", "r²SCAN": 0.76}, {"member": "HF", "PBE0-D3(BJ)": 1.12}, {"member": "H₂O", "note": "Doubts: the gas sometimes reacted with the film in the learned potential.", "r²SCAN+rVV10": 1.41, "rev-vdW-DF2": 1.49, "PBE0-D3(BJ)": 1.36, "r²SCAN": 1.4}, {"member": "NH₃", "note": "In 5 of 5 cells, r²SCAN+rVV10 gives 2.19, 1.66, 2.84, 1.64 and 1.88. Doubts: the gas sometimes reacted with the film in the learned potential.", "r²SCAN+rVV10": 1.88, "rev-vdW-DF2": 1.97, "PBE0-D3(BJ)": 1.78, "r²SCAN": 1.88}, {"member": "CH₄", "note": "In 5 of 5 cells, r²SCAN+rVV10 gives 2.88, 2.15, 4.07, 2.05 and 2.56. Doubts: a lower path may have been missed.", "r²SCAN+rVV10": 2.56, "rev-vdW-DF2": 2.63, "PBE0-D3(BJ)": 2.41, "r²SCAN": 2.57}, {"member": "CO", "note": "In 5 of 5 cells, r²SCAN+rVV10 gives 1.91, 1.42, 2.22, 1.52 and 1.57. Doubts: the gas sometimes reacted with the film in the learned potential; a lower path may have been missed.", "r²SCAN+rVV10": 1.57, "rev-vdW-DF2": 1.65, "PBE0-D3(BJ)": 1.52, "r²SCAN": 1.58}, {"member": "N₂", "note": "In 5 of 5 cells, r²SCAN+rVV10 gives 2.12, 1.53, 2.56, 1.60 and 1.73. Doubts: the gas sometimes reacted with the film in the learned potential.", "r²SCAN+rVV10": 1.73, "rev-vdW-DF2": 1.8, "PBE0-D3(BJ)": 1.68, "r²SCAN": 1.74}, {"member": "NO", "note": "In 5 of 5 cells, r²SCAN+rVV10 gives 1.72, 1.20, 1.87, 1.34 and 1.32. Doubts: a lower path may have been missed; a cell's value is only a lower bound; in DFT the gas reacts on its path.", "r²SCAN+rVV10": 1.34, "rev-vdW-DF2": 1.38, "PBE0-D3(BJ)": 1.37, "r²SCAN": 1.34}, {"member": "O₂", "note": "Doubts: a lower path may have been missed; another electronic state may be lower.", "r²SCAN+rVV10": 1.33, "rev-vdW-DF2": 1.4, "PBE0-D3(BJ)": 1.35, "r²SCAN": 1.34}, {"member": "HCl", "note": "In 5 of 5 cells, r²SCAN+rVV10 gives 2.79, 2.30, 3.98, 2.05 and 2.46. Doubts: the gas sometimes reacted with the film in DFT; a lower path may have been missed.", "r²SCAN+rVV10": 2.46, "rev-vdW-DF2": 2.48, "PBE0-D3(BJ)": 2.34, "r²SCAN": 2.47}, {"member": "CO₂", "note": "In 5 of 5 cells, r²SCAN+rVV10 gives 2.13, 1.36, 2.57, 1.90 and 1.62. Doubts: the gas sometimes reacted with the film in the learned potential.", "r²SCAN+rVV10": 1.9, "rev-vdW-DF2": 1.96, "PBE0-D3(BJ)": 1.78, "r²SCAN": 1.84}]}]}